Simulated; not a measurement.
{"formula": "Ca2GaSi3", "space_group": "Imm2", "property": "electric field gradients and quadrupole couplings", "method": {"name": "r²SCAN", "program": "dft", "known_error": "In our tests on 74 crystals, 83 quadrupole couplings of various elements lay typically 10% from the measured ones, and within 25% four times in five, though small ones can be far off."}, "notes": ["The gradients are for atoms at rest. Vzz is the tensor's principal value of largest size. A coupling is the size of eQVzz/h, for the isotope's tabulated quadrupole moment Q (Stone, IAEA, INDC(NDS)-0833, 2021). A site's number counts its element's sites in the structure's order."], "structure": {"cell": {"a": 4.181, "b": 4.246, "c": 13.983}, "sites": [["Ca", "2a", 0, 0, 0], ["Ca", "2b", 0, 0.5, 0.245], ["Ga", "2a", 0, 0, 0.4144], ["Si", "2a", 0, 0, 0.5838], ["Si", "2b", 0, 0.5, 0.663], ["Si", "2b", 0, 0.5, 0.8277]], "relaxed_in": "r²SCAN", "starting_structure": "a calculated one from the Alexandria database"}, "values": {"sites": {"Ca1": {"Vzz_1e21_V_per_m2": 0.54, "asymmetry": 0.74, "isotope": "43Ca", "quadrupole_coupling_size_MHz": 0.53, "highest_NQR_line_MHz": 0.107}, "Ca2": {"Vzz_1e21_V_per_m2": 0.54, "asymmetry": 0.33, "isotope": "43Ca", "quadrupole_coupling_size_MHz": 0.537, "highest_NQR_line_MHz": 0.114}, "Ga": {"Vzz_1e21_V_per_m2": -1.53, "asymmetry": 0.38, "Vzz_axis": "along c (towards a neighbouring Si)", "isotope": "69Ga", "quadrupole_coupling_size_MHz": 6.31, "highest_NQR_line_MHz": 3.23}, "Si1": {"Vzz_1e21_V_per_m2": 2.97, "asymmetry": 0.56}, "Si2": {"Vzz_1e21_V_per_m2": 2.84, "asymmetry": 0.74}, "Si3": {"Vzz_1e21_V_per_m2": -2.48, "asymmetry": 0.3}}}, "ground_state": {"method": "r²SCAN", "program": "dft", "energy_above_hull_meV_per_atom": 18, "magnetic_order": "none"}, "notes_on_the_results": {"notes": ["By Löwdin's projections, Ga's p orbital along the axis of Vzz holds 0.77 electrons, and the two across it 0.85 each on average. These counts move charge from anions to cations, so they compare only between sites with like neighbours, and to about 0.03 electron. In our tests an imbalance of under 0.2 electron followed the gradient poorly.", "At Ca1, Ca2, Si1, Si2 and Si3, a coarser mesh of k-points may change the gradient by up to a quarter, or by 0.04 × 10²¹ V/m² where it is small."]}, "run_times": {"this_property": ["r²SCAN single point with electric field gradients, 2 runs (6 atoms): 12 s (1,728 k-points) and 18 s (3,200 k-points) on 16 vCPUs (AMD EPYC).", "r²SCAN single point (6 atoms, 768 k-points): 27 s on 4 vCPUs (AMD EPYC).", "Together these used 9.8 vCPU-minutes."]}}